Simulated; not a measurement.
{"formula": "BiAsSe3", "space_group": "R3m", "property": "relaxed structure and formation energy", "method": {"name": "r²SCAN+rVV10", "program": "dft", "known_error": "On layered crystals in our tests, it missed measured formation enthalpies by 0.08 eV per atom and volumes by 1.9% on average. Its competing phases and elements may have used any of our builds. Put on one zero, their energies agreed within 0.13 meV per atom in nine of ten, but about one magnetic run in fifty ended in another state."}, "notes": ["A learned potential took the relaxation's first steps, and DFT finished it. No distortion of lower symmetry was looked for, except any that an order of spins or orbitals brings, so the crystal may be unstable against one.", "The values with spin–orbit coupling rest on a further run, with no atom moved. All the others leave it out. In our tests on four compounds of Pb, formation energies lay 0.12 eV per atom below measured enthalpies on average without the coupling, and 0.03 below with it.", "The hull is built from a list of measured and predicted phases of these elements, in the same method. Most of those were relaxed by a learned potential and then loosely by DFT, which in a few left the potential's cell as it was.", "Without spin–orbit coupling, which lowers free atoms of Tl, Pb, Bi and Po, the cohesive energy is too high.", "A label such as Se1 counts that element's sites, in the structure's order.", "The formation energy is relative to rhombohedral Bi, grey As and trigonal Se.", "Our list of phases has no other structure of this formula, so none was compared.", "Its two gaps alone don't show whether spin–orbit coupling has inverted the bands.", "Without spin–orbit coupling, the gap in r²SCAN+rVV10 of a compound of Pb, Bi or Po can be far wider than the real one, as it is in PbTe and Bi₂Te₃.", "With spin–orbit coupling a gap in r²SCAN+rVV10 is usually too narrow, unless the bands are inverted, so it needn't be nearer the real one than the gap without."], "caution": "Some of these results are doubtful; see the notes after them.", "values": {"formation_energy_eV_per_atom": -0.235, "energy_above_hull_meV_per_atom": 53, "cohesive_energy_eV_per_atom": 2.98, "band_gap_eV": 0.58, "gap_is_direct": true, "least_direct_gap_eV": 0.58, "density_g_per_cm3": 6.66, "volume_Å3_per_atom": 25.96, "magnetic_order": "none", "formation_energy_with_spin_orbit_eV_per_atom": -0.184, "band_gap_with_spin_orbit_eV": 0.31, "least_direct_gap_with_spin_orbit_eV": 0.32, "dimensions_of_bonding": 2, "is_polar": true, "nearest_neighbours_Å": {"As–Se": 2.66, "Bi–Se": 2.82}, "neighbours": {"Bi": "6 Se (3 at 2.82 and 3 at 3.05 Å) [BiSe₆ octahedron, angles 81 to 95°]", "As": "6 Se (3 at 2.66 and 3 at 2.84 Å) [AsSe₆ octahedron, angles 88 to 96°]", "Se1": "3 Bi at 2.82 Å", "Se2": "3 As at 2.84 Å and 3 Bi at 3.05 Å", "Se3": "3 As at 2.66 Å"}, "shortest_distances_of_other_pairs_Å": {"Bi–Bi": 3.95}, "lowest_mixture_of_other_formulas": [{"formula": "As2Se3", "space_group": "P2_1/c", "share_of_atoms": 0.5, "formation_energy_eV_per_atom": -0.137, "structure_is_from": "the Materials Project"}, {"formula": "Bi2Se3", "space_group": "R-3m", "share_of_atoms": 0.5, "formation_energy_eV_per_atom": -0.439, "structure_is_from": "the Materials Project"}], "energy_above_that_mixture_meV_per_atom": 53}, "structure": {"cell": {"a": 3.954, "c": 28.77}, "sites": [["Bi", "3a", 0, 0, 0], ["As", "3a", 0, 0, 0.2044], ["Se", "3a", 0, 0, 0.3912], ["Se", "3a", 0, 0, 0.5966], ["Se", "3a", 0, 0, 0.8237]], "relaxed_in": "r²SCAN+rVV10", "before_relaxation": {"source": "a calculated one, made by putting other elements into a structure from the Materials Project or the Crystallography Open Database and relaxing it with the learned potential PET-OMat", "space_group": "R3m", "cell": {"a": 3.995, "c": 30.598}, "sites": [["Bi", "3a", 0, 0, 0], ["As", "3a", 0, 0, 0.2117], ["Se", "3a", 0, 0, 0.3883], ["Se", "3a", 0, 0, 0.6001], ["Se", "3a", 0, 0, 0.8331]]}}, "notes_on_the_results": {"notes": ["With a gap as narrow as this crystal's, r²SCAN+rVV10 can put the wrong valley lowest, as it does in Ge.", "Through its 6 Se, Bi shares edges with 6 Bi and 3 As, and corners with 3 As. Through its 6 Se, As shares edges with 3 Bi and 6 As, and corners with 3 Bi.", "The strongest bonds, judged by their lengths, form layers, and the shortest contact between those is Se–Se at 3.66 Å.", "No moments survive from a start with parallel spins.", "The band gap is direct, at Γ."]}, "run_times": {"relaxation_and_ground_state": ["r²SCAN+rVV10 single point, 2 runs (5 atoms, 100 k-points): 7 s and 13 s (spin-polarised) on 4 vCPUs.", "r²SCAN+rVV10 relaxation, 2 runs (5 atoms): 13 s (169 k-points, 7 steps) and 31 s (392 k-points, 6 steps) on 4 vCPUs.", "r²SCAN+rVV10 single point with band energies, 2 runs (5 atoms, 242 k-points): 9 s (bands at 15 k-points) and 16 s (bands at 104 k-points) on 4 vCPUs (AMD EPYC).", "r²SCAN+rVV10+SOC single point with band energies (5 atoms, 100 k-points, bands at 9 k-points): 13 s on 4 vCPUs (AMD EPYC).", "r²SCAN+rVV10+SOC single point with band energies (5 atoms, 100 k-points, with a search for the band edges over many further k-points): 9 s on 16 vCPUs (AMD EPYC).", "Together these used 9.2 vCPU-minutes."]}}